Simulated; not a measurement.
{"formula": "MgPd14In", "space_group": "P4/mmm", "property": "electric field gradients and quadrupole couplings", "method": {"name": "r²SCAN", "program": "our DFT code", "known_error": "In our tests on 74 crystals, 83 quadrupole couplings of various elements lay typically 10% from the measured ones, and within 25% four times in five, though small ones can be far off."}, "notes": ["The gradients are for atoms at rest. Vzz is the tensor's principal value of largest size. A coupling is the size of eQVzz/h, for the isotope's tabulated quadrupole moment Q (Stone, IAEA, INDC(NDS)-0833, 2021). A site's number counts its element's sites in the structure's order.", "Spin–orbit coupling is left out, which can move the gradients at and beside In. In our tests it moved some heavy elements' by next to nothing, and Bi's in Bi₂Se₃ by over half."], "caution": "Some of these results are doubtful; see the notes after them.", "structure": {"cell": {"a": 5.565, "c": 7.87}, "sites": [["Mg", "1a", 0, 0, 0], ["Pd", "1b", 0, 0, 0.5], ["Pd", "1d", 0.5, 0.5, 0.5], ["Pd", "2e", 0, 0.5, 0.5], ["Pd", "2f", 0, 0.5, 0], ["Pd", "8r", 0.2488, 0.2488, 0.2506], ["In", "1c", 0.5, 0.5, 0]], "relaxed_in": "r²SCAN", "starting_structure": "a calculated one from the Alexandria database"}, "values": {"sites": {"Mg": {"Vzz_1e21_V_per_m2": -0.2, "asymmetry": 0.0, "isotope": "25Mg", "quadrupole_coupling_size_MHz": 0.974, "highest_NQR_line_MHz": 0.292}, "Pd1": {"Vzz_1e21_V_per_m2": -3.32, "asymmetry": 0.0, "isotope": "105Pd", "quadrupole_coupling_size_MHz": 53.0, "highest_NQR_line_MHz": 15.9}, "Pd2": {"Vzz_1e21_V_per_m2": -3.77, "asymmetry": 0.0, "isotope": "105Pd", "quadrupole_coupling_size_MHz": 60.1, "highest_NQR_line_MHz": 18.0}, "Pd3": {"Vzz_1e21_V_per_m2": null}, "Pd4": {"Vzz_1e21_V_per_m2": -2.99, "asymmetry": 0.06, "isotope": "105Pd", "quadrupole_coupling_size_MHz": 47.6, "highest_NQR_line_MHz": 14.3}, "Pd5": {"Vzz_1e21_V_per_m2": 0.53, "asymmetry": 0.48, "isotope": "105Pd", "quadrupole_coupling_size_MHz": 8.48, "highest_NQR_line_MHz": 2.44}, "In": {"Vzz_1e21_V_per_m2": -0.51, "asymmetry": 0.0, "Vzz_axis": "along c", "isotope": "115In", "quadrupole_coupling_size_MHz": 9.53, "highest_NQR_line_MHz": 1.59}}}, "ground_state": {"method": "r²SCAN", "program": "our DFT code", "energy_above_hull_meV_per_atom": 11, "magnetic_order": "none"}, "notes_on_the_results": {"notes": ["In 10²¹ V/m², Vzz comes out as −0.05 (asymmetry 0.66) at Pd3. That isn't given as a value, since it changes much with the k-points.", "By Löwdin's projections, In's p orbital along the axis of Vzz holds 0.72 electrons, and the two across it 0.72 each on average. These counts move charge from anions to cations, so they compare only between sites with like neighbours, and to about 0.03 electron. In our tests an imbalance of under 0.2 electron followed the gradient poorly.", "The gradient at Pd1, Pd2, Pd4 and Pd5 is what is left of large parts that cancel. In our repeats of gradients over 0.3 × 10²¹ V/m² that passed our other checks, our DFT code's and VASP's sizes differed by over a quarter at 3 of 36 sites of Pd and 12 of 55 of Pt.", "At Mg, Pd1, Pd2, Pd4 and Pd5, a coarser mesh of k-points may change the gradient by up to a quarter, or by 0.04 × 10²¹ V/m² where it is small."]}, "run_times": {"this_property": ["Our DFT code, r²SCAN single point with electric field gradients (16 atoms, 768 k-points): 38 s on 16 vCPUs (Intel Xeon).", "Our DFT code, r²SCAN single point with electric field gradients (16 atoms, 392 k-points): 90 s on 4 vCPUs (Intel Xeon).", "Our DFT code, r²SCAN single point (16 atoms, 864 k-points): 26 s on 16 vCPUs (AMD EPYC).", "Together these used 23 vCPU-minutes."]}}